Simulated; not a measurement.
{"formula": "AlSiCN", "space_group": "P3m1", "property": "vacancy", "of": {"defect": "C vacancy", "charge": 0}, "method": {"name": "r²SCAN supercell, relaxed in a fixed cell", "program": "dft", "known_error": "In 25 pure metals the vacancy's energy was 0.3 eV from the measured one on average and up to 1.1 eV off, and five vacancies other than O's in compounds with a gap were 0.2 to 1.1 eV too low; no alloy or metallic compound was checked, and of magnetic compounds only two oxides, whose O vacancies were 0.3 and 0.9 eV too high."}, "notes": ["It is in a supercell of 96 atoms that repeats every 10.0 Å.", "In the compound the chemical potential of C is at most its element's, and wherever it is lower, the vacancy costs less by as much.", "Only the neutral defect was calculated, though in a crystal with a gap a charged one may cost less.", "The remaining notes are on the crystal's structure and ground state.", "The gap in r²SCAN is typically 20 to 30% too narrow, by our tests."], "values": {"formation_energy_with_its_atom_put_in_its_element_eV": 5.24, "the_same_with_no_atom_moved_eV": 5.63, "element_as": "graphite (space group P6_3/mmc)", "change_of_net_moment_muB": 0.0}, "structure": {"cell": {"a": 3.091, "c": 5.022}, "sites": [["Al", "1a", 0, 0, 0], ["Si", "1b", "1/3", "2/3", 0.4894], ["C", "1a", 0, 0, 0.6011], ["N", "1b", "1/3", "2/3", 0.1293]], "relaxed_in": "r²SCAN", "starting_structure": "a calculated one from the Materials Project"}, "ground_state": {"method": "r²SCAN", "program": "dft", "energy_above_hull_meV_per_atom": 38, "magnetic_order": "none"}, "notes_on_the_results": {"notes": ["Relaxing moves the nearest atoms: 3 Si by 0.03 Å inwards on average; 1 Al by 0.08 Å inwards.", "The crystal's gap in r²SCAN is 3.88 eV, and the vacancy leaves 2.0 electrons in it, about 1.6 eV above the valence band, and 4.0 empty states in it, about 3.2 eV above the valence band.", "A learned potential (PET-OMat) gave DFT its first guess, and found no other low minimum by pushing the atoms around this vacancy. DFT also started with the vacancy's four neighbours drawn together in two pairs. That gave the lowest form. In it the two shortest distances between those neighbours are 2.75 to 2.80 Å and the other four 3.16 Å, against 3.09 to 3.12 Å in the crystal. Such a search can miss a still lower form. Also relaxed: the same site from its first guess, 0.15 eV higher (its largest move is Al's 0.26 Å and its highest filled level lies about 1.9 eV above the valence band)."]}, "run_times": {"this_property": ["The learned potential PET-OMat, relaxations of a supercell with a vacancy (95 atoms, 1 defect position): 35 s on 16 vCPUs (Intel Xeon).", "r²SCAN relaxation in a fixed cell, 2 runs (95 atoms, 2×2×2 k-mesh): 17 s (6 steps) and 34 s (spin-polarised, 4 steps) on 16 vCPUs (Intel Xeon).", "r²SCAN single point, 6 runs (95 atoms, spin-polarised): from 16 s to 2.9 min (both of those: 2×2×2 k-mesh) on 16 vCPUs (Intel Xeon), summing to 5.7 min.", "r²SCAN single point, 2 runs (4 atoms): 3 s (648 k-points) and 4 s (192 k-points) on 4 vCPUs (Intel Xeon 6975P-C).", "r²SCAN relaxation in a fixed cell, 2 runs (2×2×2 k-mesh): 59 s (96 atoms, 5 steps) and 3.9 min (95 atoms, 8 steps) on 4 vCPUs (Intel Xeon).", "r²SCAN single point, 6 runs (95 atoms): from 93 s (2×2×2 k-mesh) to 4.2 min (2×2×2 k-mesh, spin-polarised) on 4 vCPUs (Intel Xeon), summing to 15 min.", "Together these used 3.2 vCPU-hours.", "Its runs, timed or not, include those on the perfect crystal, but not any shared ones behind its element's energy."]}}